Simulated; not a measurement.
{"material": "amorphous Hf₂Si₂O₅N₂", "defect": "Zn in place of Si", "method": "These results are calculated by density functional theory, in the hybrid HSE06 unless a key names another functional. The film is modelled by 6 periodic cells, with no surface, which were chosen from 12 for a low energy, a wide gap and few dangling bonds. First the learned potential PET-MAD-S 1.6 quenched them from the melt at about 70 K/ps, with springs to keep hot anions from pairing. r²SCAN then aged each by keeping whichever of over 100 local disturbances lowered it, and r²SCAN+rVV10 relaxed it to zero stress. Plain r²SCAN then relaxed its atoms once more. Each site is a random Si atom of a cell. The film only relaxes about the defect, and isn't melted or annealed with it, so an impurity that was there during growth may be bonded otherwise. Our plane-wave PAW DFT code relaxed each charge at fixed volume and spin, first in r²SCAN (500 eV) from distorted starts and from the neighbouring charges' structures, and then in HSE06 (450 eV) from the best of those, at Γ. Spin–orbit coupling and zero-point motion are left out. Charged cells have Kumagai and Oba's correction, and vertical levels that of Gake et al., both in our own code, with the film's dielectric constants from perturbation theory in r²SCAN, at Γ in one to three of its cells.", "known_error": "In our tests, mostly on vacancies, H and main-group guests in oxides and nitrides, a site's thermodynamic level in HSE06 moved by 0.05 eV in VASP at the same structures (root mean square), by 0.2 in a cell four times as large, and by 0.2 with 60% more starts, which moved a mean of six sites by 0.1. Most hardly moved, and a few by 1 eV or more. Those starts moved HSE06's vertical levels by 0.4 eV, and formation energies in both HSE06 and r²SCAN by 0.2, apart from two sites in Si₃N₄. Where we compared them, HSE06's gaps of such cells lay from about 1.5 eV under measured ones (SiO₂ and AlN) to about 1 over (Nb₂O₅), so whether a level near an edge is in a real film's gap isn't settled.", "check_against_measurements": "We found no measured level of an identified defect in an amorphous nitride. In HSE06, eleven vertical levels in amorphous oxides were 0.9 eV from measured absorption, photoemission and detrapping energies (root mean square), which misses our bar of 0.6, though an absorption also has the attraction that these leave out. The error in a change was 1.2 eV, against 2.1 for predicting none. HSE06's thermodynamic levels in two silicate glasses failed against redox potentials in melts: under 80% of pairs were in order, and changes were worse than predicting none. A melt compensates each charge and these cells don't, and the errors follow the defect's charge, by about 1 eV for each unit.", "definitions": "A level is the Fermi level at which two relaxed charges are equal in energy, whatever barrier lies between them. A vertical level keeps the atoms of its first charge, and has no attraction between electron and hole. Each method's edges are its own highest filled and lowest empty levels of the same cell with nothing added. They can be tail states, and they and the film's own traps can lie on the miscoordinated atoms that a fast quench leaves. U is the level at which a charge gains an electron less that at which it loses one. It is given only at sites where every carrier is on or beside the defect, and the spin on the Zn changes in both steps with no bond between anions made or broken, so its mean needn't be the difference of the mean levels. A carrier counts as spread if under about half of it lies in a sphere of 15 atoms' volume. So small a cell can't hold a shallow, hydrogen-like state. A state with no unpaired electron is spin-restricted. Each method has its own state of each charge, which is the lowest that it found, except that one with a spread carrier has to be 0.7 eV lower to count, and one with a carrier trapped elsewhere 0.5 eV. Charges that weren't tried can be lower, as the film itself can trap further carriers. A bond is any contact within 0.45 Å of the covalent radii's sum that no third atom bridges at over 80°. Formation energies have the Fermi level at the method's own valence edge, and exchange atoms with hcp Zn and Si. They leave out what the glass itself gained, where undoing the defect shows a gain. If the Zn held all the change, its formal valence would be the charge plus 4. An atom's spin or share is that in its Voronoi cell.", "charges_tried": ["0", "−1", "−2"], "site": "4 of 6", "place_angstrom": [10.62, 4.28, 5.64], "bonds_of_the_Si_that_was_there_in_r2scan": "O at 1.61, O at 1.62, O at 1.65, N at 1.72 Å", "the_host_cells_atoms_by_number_of_bonds_in_r2scan": {"Hf": {"5": 7, "6": 10, "7": 2, "9": 1}, "N": {"3": 12, "4": 8}, "O": {"2": 21, "3": 29}, "Si": {"4": 19, "5": 1}}, "structure_before_relaxing_made_from_the_r2scan_host": {"lattice_angstrom": [[10.876, -0.064, -0.208], [-0.064, 11.077, -0.252], [-0.207, -0.256, 11.695]], "positions_angstrom": {"Hf1": [4.78, 10.76, 4.33], "Hf2": [4.6, 4.97, 7.13], "Hf3": [8.33, 6.34, 6.22], "Hf4": [5.16, 3.08, 9.85], "Hf5": [0.09, 10.51, 6.63], "Hf6": [8.18, 7.62, 2.85], "Hf7": [7.34, 10.61, 2.22], "Hf8": [6.65, -0.38, 10.93], "Hf9": [1.3, 1.28, 0.93], "Hf10": [2.22, 3.99, 10.44], "Hf11": [4.92, 8.63, 1.07], "Hf12": [3.78, 6.69, 9.64], "Hf13": [10.32, 2.46, 8.62], "Hf14": [0.69, 7.73, 10.58], "Hf15": [10.52, 0.1, 3.29], "Hf16": [7.01, 2.77, 0.82], "Hf17": [1.5, 6.82, 6.31], "Hf18": [8.03, 11.08, 7.68], "Hf19": [4.77, 5.28, 1.6], "Hf20": [4.99, 7.99, 6.64], "N21": [1.23, 8.74, 6.93], "N22": [5.94, 4.15, 11.49], "N23": [5.22, 6.91, -0.14], "N24": [10.38, 5.94, 6.03], "N25": [1.42, 2.44, 9.31], "N26": [2.34, 0.2, 10.92], "N27": [2.92, 3.88, 3.04], "N28": [2.6, 6.42, 4.58], "N29": [2.5, 8.68, 9.62], "N30": [9.64, 3.83, 10.02], "N31": [3.97, 4.68, 9.17], "N32": [8.99, 10.16, 6.06], "N33": [3.35, 6.75, 7.4], "N34": [7.63, 6.15, 10.36], "N35": [4.21, 8.77, 4.86], "N36": [0.73, 7.76, 0.91], "N37": [2.93, 9.2, 0.6], "N38": [7.1, 5.98, 1.68], "N39": [9.95, 5.52, 0.33], "N40": [0.99, 3.45, 0.55], "O41": [4.41, 1.54, 3.95], "O42": [8.0, 5.79, 4.16], "O43": [3.06, 1.56, 1.74], "O44": [8.05, 7.36, 7.91], "O45": [10.43, 0.84, 11.08], "O46": [8.97, 2.98, 0.71], "O47": [1.92, 6.05, 10.22], "O48": [5.91, 6.26, 6.28], "O49": [10.16, 6.56, 9.58], "O50": [6.83, 10.48, 4.31], "O51": [2.95, 5.06, 0.72], "O52": [0.26, 1.72, 2.59], "O53": [1.83, -0.13, 8.32], "O54": [3.73, 4.13, 5.65], "O55": [3.91, 1.2, 8.81], "O56": [4.19, 7.27, 2.45], "O57": [6.6, 0.81, 1.16], "O58": [8.64, 1.17, 3.49], "O59": [5.48, 5.11, 3.51], "O60": [5.2, 10.19, 2.43], "O61": [0.64, 0.15, 5.17], "O62": [4.99, 0.52, 6.43], "O63": [2.11, 8.69, 3.16], "O64": [3.95, 9.69, 7.68], "O65": [9.67, 3.47, 4.57], "O66": [7.55, 3.47, 2.97], "O67": [4.72, 9.78, 11.01], "O68": [9.97, 7.06, 2.67], "O69": [0.77, 10.41, 1.72], "O70": [10.16, 0.51, 8.09], "O71": [6.14, -0.03, 8.81], "O72": [5.58, 7.3, 8.75], "O73": [7.81, 8.03, 4.84], "O74": [7.32, 2.53, 5.41], "O75": [7.0, 8.71, 1.55], "O76": [5.14, 3.16, 1.84], "O77": [10.6, 3.35, 6.96], "O78": [6.58, 9.43, 6.66], "O79": [10.43, 9.32, 10.37], "O80": [1.26, 4.31, 5.27], "O81": [3.6, 2.69, 10.92], "O82": [8.03, 4.54, 6.93], "O83": [9.02, 9.62, 2.91], "O84": [6.49, 1.7, 10.66], "O85": [7.12, 8.82, 10.09], "O86": [5.87, 3.34, 7.69], "O87": [8.47, -0.17, 9.84], "O88": [0.91, 5.44, 2.44], "O89": [8.6, 10.68, 0.28], "O90": [8.11, 2.01, 7.83], "Si91": [10.18, 3.81, 0.02], "Si92": [-0.07, 6.49, 1.67], "Si93": [9.51, 10.56, 10.77], "Si94": [2.67, 4.69, 4.55], "Si95": [1.86, 4.35, 1.74], "Si96": [8.36, 2.63, 4.15], "Si97": [4.78, 0.11, 7.95], "Si98": [7.03, 5.05, 3.13], "Si99": [7.62, 9.53, 5.4], "Si100": [3.04, 9.82, 10.88], "Si101": [2.33, 9.36, 8.07], "Si102": [9.25, 5.5, 10.38], "Si103": [1.62, 9.0, 1.64], "Si104": [3.32, 7.76, 3.81], "Si105": [7.16, 7.45, 9.27], "Si106": [7.31, 3.11, 6.94], "Si107": [6.72, 6.01, -0.08], "Si108": [2.34, 1.04, 9.47], "Si109": [3.94, 2.45, 2.72], "Zn110": [10.62, 4.28, 5.64]}}, "gap_in_hse06_ev": 4.31, "gap_in_r2scan_ev": 3.32, "levels": [{"charges": "0/−1", "above_valence_edge_in_hse06_ev": 1.36, "below_conduction_edge_in_hse06_ev": 2.95, "above_valence_edge_in_r2scan_ev": 0.55, "notes_on_hse06": ["Here the spin changes on the atoms beside the Zn, and hardly on the Zn itself."]}, {"charges": "−1/−2", "above_valence_edge_in_hse06_ev": 1.54, "below_conduction_edge_in_hse06_ev": 2.77, "above_valence_edge_in_r2scan_ev": 0.9, "notes_on_hse06": ["Here the spin changes on the atoms beside the Zn, and hardly on the Zn itself."]}], "vertical_levels": [{"from_charge": "−1", "to_charge": "−2", "above_valence_edge_in_hse06_ev": 3.09, "below_conduction_edge_in_hse06_ev": 1.22}], "states_in_hse06": [{"charge": "0", "unpaired_electrons": 0, "carriers": "on or beside the defect", "lowest_of_the_charges_tried_at_fermi_levels": "below 1.36 eV", "formation_energy_in_r2scan_ev": 6.48, "bonds_of_the_added_Zn": "O at 1.82, O at 1.90, N at 2.00 Å", "new_bonds_between_anions": ["N24–O77 at 1.48 Å"], "other_minima": [{"uncorrected_energy_over_this_in_hse06_ev": -0.47, "unpaired_electrons": 0, "carriers": "some trapped elsewhere in the film"}, {"uncorrected_energy_over_this_in_hse06_ev": 0.24, "unpaired_electrons": 2, "carriers": "some trapped elsewhere in the film"}], "unpaired_electrons_tried_in_either_method": [0, 2], "starts": {"HSE06": 5, "r²SCAN": 25}, "largest_force_ev_per_angstrom": 0.038, "relaxed_positions_of_atoms_that_moved_over_0.15_angstrom": {"Hf1": [4.88, 10.89, 4.27], "Hf2": [4.95, 5.11, 7.28], "Hf3": [8.1, 6.4, 6.2], "Hf5": [-0.01, 10.46, 6.75], "Hf13": [10.38, 2.97, 8.29], "Hf17": [1.58, 6.64, 6.46], "Hf18": [8.14, 11.47, 7.75], "Hf20": [4.61, 8.04, 6.29], "N24": [10.24, 5.8, 6.36], "N25": [1.39, 2.52, 9.18], "N27": [3.03, 4.03, 3.12], "N28": [2.91, 6.61, 4.77], "N32": [8.8, 10.19, 6.33], "N35": [4.01, 9.07, 4.62], "O41": [4.51, 1.66, 3.94], "O43": [3.06, 1.72, 1.8], "O45": [10.35, 0.74, 11.34], "O48": [5.87, 6.56, 6.07], "O52": [0.32, 1.72, 2.72], "O54": [4.07, 4.32, 5.73], "O58": [8.53, 1.05, 3.39], "O61": [0.5, -0.02, 5.26], "O63": [1.86, 8.53, 3.1], "O65": [9.61, 2.93, 4.83], "O70": [10.19, 0.9, 7.9], "O71": [6.18, 0.02, 8.66], "O72": [5.66, 6.76, 8.73], "O73": [8.02, 8.07, 4.9], "O74": [7.14, 2.31, 5.42], "O77": [10.45, 4.66, 7.28], "O78": [6.24, 9.23, 6.46], "O80": [1.56, 4.66, 5.48], "O82": [7.27, 4.66, 6.75], "O85": [6.87, 8.77, 9.92], "O86": [5.71, 3.09, 7.75], "O89": [8.49, 10.44, 0.17], "O90": [8.23, 2.42, 7.78], "Si94": [2.97, 4.85, 4.67], "Si96": [8.26, 2.44, 4.19], "Si99": [7.51, 9.5, 5.52], "Si104": [3.22, 7.88, 3.71], "Si106": [7.08, 3.08, 6.86], "Zn110": [10.58, 4.47, 4.9]}}, {"charge": "−1", "unpaired_electrons": 1, "carriers": "on or beside the defect", "lowest_of_the_charges_tried_at_fermi_levels": "above 1.36 eV and below 1.54 eV", "formation_energy_in_r2scan_ev": 7.02, "correction_included_in_hse06_ev": 0.04, "bonds_of_the_added_Zn": "O at 1.85, O at 1.94, N at 1.96 Å", "atoms_with_most_spin": [{"atom": "N24", "spin": 0.88, "from_the_added_atom_angstrom": 2.0, "bonds": "Zn at 1.96, Hf at 2.15, Hf at 2.19 Å"}], "other_minima": [{"uncorrected_energy_over_this_in_hse06_ev": 0.21, "unpaired_electrons": 1}, {"uncorrected_energy_over_this_in_hse06_ev": 0.27, "unpaired_electrons": 1, "carriers": "some trapped elsewhere in the film"}], "unpaired_electrons_tried_in_either_method": [1], "starts": {"HSE06": 5, "r²SCAN": 16}, "largest_force_ev_per_angstrom": 0.02, "relaxed_positions_of_atoms_that_moved_over_0.15_angstrom": {"Hf1": [4.81, 10.91, 4.3], "Hf2": [4.65, 5.09, 7.3], "Hf3": [7.95, 6.57, 6.21], "Hf5": [-0.06, 10.3, 6.85], "Hf13": [10.57, 3.01, 8.24], "Hf14": [0.65, 7.73, 10.4], "Hf17": [1.32, 6.34, 6.72], "Hf18": [8.18, 11.51, 7.77], "Hf20": [4.46, 7.94, 6.23], "N21": [1.07, 8.5, 7.31], "N24": [10.09, 6.47, 5.94], "N27": [3.05, 4.09, 3.09], "N28": [3.02, 6.63, 4.87], "N29": [2.6, 8.67, 9.76], "N30": [9.82, 3.83, 9.96], "N32": [8.72, 10.13, 6.39], "N33": [3.3, 6.76, 7.6], "N35": [3.88, 9.12, 4.59], "N36": [0.63, 7.84, 0.72], "N37": [2.95, 9.3, 0.77], "O41": [4.47, 1.71, 3.98], "O43": [3.09, 1.77, 1.81], "O45": [10.37, 0.73, 11.41], "O48": [5.78, 6.39, 6.17], "O51": [3.07, 4.96, 0.67], "O52": [0.4, 1.68, 2.82], "O53": [1.74, -0.25, 8.43], "O54": [3.69, 4.23, 5.83], "O55": [3.89, 1.02, 8.86], "O57": [6.74, 0.83, 1.12], "O60": [5.3, 10.32, 2.38], "O61": [0.5, -0.22, 5.34], "O63": [1.76, 8.4, 3.07], "O65": [9.67, 3.08, 4.83], "O70": [10.25, 0.85, 7.85], "O71": [6.22, -0.05, 8.65], "O72": [5.63, 6.7, 8.83], "O74": [7.22, 2.42, 5.46], "O77": [11.44, 4.67, 7.54], "O78": [6.13, 9.12, 6.39], "O79": [10.43, 9.34, 10.21], "O80": [1.29, 4.85, 5.16], "O82": [7.92, 4.68, 6.71], "O85": [6.85, 8.75, 9.98], "O88": [1.08, 5.59, 2.33], "O89": [8.51, 10.43, 0.19], "O90": [8.33, 2.44, 7.82], "Si94": [2.82, 4.92, 4.64], "Si96": [8.33, 2.49, 4.23], "Si99": [7.41, 9.54, 5.52], "Si101": [2.29, 9.25, 8.19], "Si104": [3.14, 7.87, 3.74], "Si105": [7.08, 7.32, 9.3], "Si109": [4.02, 2.62, 2.76], "Zn110": [10.22, 4.84, 4.85]}}, {"charge": "−2", "unpaired_electrons": 0, "lowest_of_the_charges_tried_at_fermi_levels": "above 1.54 eV", "formation_energy_in_r2scan_ev": 7.92, "correction_included_in_hse06_ev": 0.3, "bonds_of_the_added_Zn": "O at 1.86, N at 1.92, O at 1.95 Å", "other_minima": [{"uncorrected_energy_over_this_in_hse06_ev": 0.07, "unpaired_electrons": 0}, {"uncorrected_energy_over_this_in_hse06_ev": 0.29, "unpaired_electrons": 0}], "unpaired_electrons_tried_in_either_method": [0], "starts": {"HSE06": 3, "r²SCAN": 10}, "largest_force_ev_per_angstrom": 0.018, "relaxed_positions_of_atoms_that_moved_over_0.15_angstrom": {"Hf2": [4.91, 5.16, 7.25], "Hf3": [8.15, 6.49, 6.17], "Hf4": [5.02, 2.96, 9.77], "Hf5": [-0.08, 10.28, 7.0], "Hf9": [1.29, 1.29, 1.15], "Hf10": [2.13, 4.1, 10.1], "Hf13": [10.57, 2.99, 8.26], "Hf14": [0.63, 7.78, 10.29], "Hf15": [10.57, -0.01, 3.5], "Hf17": [1.26, 6.26, 6.86], "Hf18": [8.14, 11.57, 7.78], "Hf20": [4.37, 7.96, 6.17], "N21": [1.03, 8.46, 7.53], "N22": [5.9, 4.11, 11.29], "N24": [10.14, 6.24, 6.07], "N25": [1.28, 2.32, 9.29], "N26": [2.24, 0.17, 11.12], "N27": [3.05, 4.12, 3.08], "N28": [2.95, 6.64, 4.86], "N29": [2.65, 8.7, 9.81], "N32": [8.67, 10.14, 6.48], "N33": [3.37, 6.75, 7.59], "N35": [3.81, 9.14, 4.48], "N36": [0.61, 7.88, 0.63], "N37": [2.97, 9.3, 0.84], "N38": [7.13, 5.78, 1.6], "N40": [0.93, 3.38, 0.72], "O43": [3.07, 1.82, 1.78], "O45": [10.31, 0.66, 11.54], "O48": [5.75, 6.6, 6.07], "O49": [10.15, 6.49, 9.44], "O51": [3.07, 4.85, 0.56], "O52": [0.47, 1.62, 2.97], "O53": [1.73, -0.22, 8.52], "O54": [3.94, 4.31, 5.77], "O55": [3.91, 0.98, 8.89], "O57": [6.83, 0.83, 1.1], "O60": [5.35, 10.33, 2.36], "O61": [0.47, -0.31, 5.46], "O62": [4.8, 0.57, 6.41], "O63": [1.68, 8.33, 3.03], "O64": [3.81, 9.62, 7.59], "O65": [9.61, 3.09, 4.89], "O67": [4.72, 9.85, 11.18], "O68": [10.02, 6.97, 2.54], "O70": [10.19, 0.88, 7.88], "O71": [6.21, -0.05, 8.61], "O72": [5.71, 6.59, 8.81], "O74": [7.18, 2.32, 5.45], "O75": [6.97, 8.59, 1.73], "O77": [11.8, 4.61, 7.94], "O78": [6.01, 9.25, 6.31], "O79": [10.35, 9.36, 10.09], "O80": [1.42, 4.68, 5.35], "O81": [3.32, 2.46, 10.63], "O82": [7.28, 4.72, 6.69], "O84": [6.36, 1.62, 10.61], "O85": [6.81, 8.74, 9.89], "O86": [5.76, 3.12, 7.76], "O88": [1.15, 5.64, 2.25], "O89": [8.46, 10.3, 0.15], "O90": [8.31, 2.52, 7.76], "Si92": [0.03, 6.56, 1.5], "Si94": [2.9, 4.92, 4.68], "Si96": [8.31, 2.46, 4.24], "Si97": [4.75, -0.02, 7.87], "Si99": [7.4, 9.53, 5.56], "Si100": [3.03, 9.85, 11.08], "Si101": [2.29, 9.32, 8.27], "Si104": [3.08, 7.84, 3.69], "Si105": [7.11, 7.3, 9.26], "Si106": [7.13, 3.15, 6.86], "Si108": [2.4, 1.11, 9.72], "Si109": [4.01, 2.63, 2.77], "Zn110": [10.38, 4.78, 4.85]}}]}